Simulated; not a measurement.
{"formula": "Ca2Cu(PO4)2", "space_group": "P-1", "property": "magnetic ground state among collinear orders", "method": {"name": "r²SCAN+U (U = 3 eV on Cu)", "program": "dft", "known_error": "It can choose the wrong order, or give one to a crystal that really has none, and on three antiferromagnets of divalent Cu in our tests, r²SCAN with a U made the strongest coupling 1.3 to 1.9 times the measured one. Its competing phases and elements may have used any of our builds. Put on one zero, their energies agreed within 0.13 meV per atom in nine of ten, but about one magnetic run in fifty ended in another state."}, "notes": ["The moments are spins alone, and a site's is that within a sphere whose radius is about 0.4 of its atom's shortest bond.", "A label such as O2 counts that element's sites, in the structure's order.", "In our tests on ten oxides and oxychlorides of divalent Cu, the gap in r²SCAN with a U missed measured ones by 0.4 eV on average, and was from 1.0 too narrow to 0.4 too wide."], "caution": "Some of these results are doubtful; see the notes after them.", "values": {"magnetic_order": "ferromagnetic", "kind_of_order_is_decided_in_this_method": false, "net_moment_μB_per_formula_unit": 1.0, "magnetisation_T": 0.069, "site_moments_μB": {"Cu": 0.73, "O2": 0.05, "O3": 0.05}, "list_of_orders": [{"order": "spins opposed in none of the Cu–Cu pairs at 4.74 Å, none at 5.74 Å and all at 6.64 Å", "energy_meV_per_magnetic_atom": 0.0}, {"order": "spins opposed in none of the Cu–Cu pairs at 4.74 Å, all at 5.74 Å and none at 6.64 Å", "energy_meV_per_magnetic_atom": 0.0}, {"order": "parallel spins", "energy_meV_per_magnetic_atom": 0}, {"order": "spins opposed in none of the Cu–Cu pairs at 4.74 Å, all at 5.74 Å and all at 6.64 Å", "energy_meV_per_magnetic_atom": 0.0}, {"order": "spins opposed in all of the Cu–Cu pairs at 4.74 Å, none at 5.74 Å and none at 6.64 Å", "energy_meV_per_magnetic_atom": 0.4}]}, "structure": {"cell": {"a": 4.739, "b": 5.736, "c": 6.645, "alpha": 78.12, "beta": 87.47, "gamma": 72.16}, "sites": [["Ca", "2i", 0.3043, 0.3136, 0.3274], ["Cu", "1a", 0, 0, 0], ["P", "2i", 0.3767, 0.2829, 0.7956], ["O", "2i", 0.229, 0.5438, 0.6625], ["O", "2i", 0.2206, 0.2343, 1.0023], ["O", "2i", 0.3046, 0.7199, 0.157], ["O", "2i", 0.3717, 0.0866, 0.6717]], "relaxed_in": "r²SCAN+U (U = 3 eV on Cu)", "starting_structure": "a calculated one from the Open Quantum Materials Database"}, "ground_state": {"method": "r²SCAN+U", "program": "dft", "energy_above_hull_meV_per_atom": 0}, "notes_on_the_results": {"notes": ["By their coarse meshes of k-points, the list's energies can be several meV off.", "The lowest orders that were compared lie within 1 meV per magnetic atom of each other, so in this method the crystal would order only below about 10 K, if at all, unless other pairs of spins couple more strongly.", "The magnetic order is undecided, since the lowest states are too close to rank with confidence. One of them has opposed spins and no net moment, and the values are for another.", "This is the lowest state found from nine collinear starts. The list's distances and energies, per Cu, are from rougher runs with fewer k-points, on the structure relaxed from parallel spins. With the full k-points, and relaxed only where that promised a gain, the best other state lies within 0.1 meV per Cu of it. In the rougher runs, an opposed order at +0.4 meV per Cu has a gap in r²SCAN+U that is 0.07 eV wider than parallel spins'. The list leaves out further states, from +0.4 up.", "The electrons with a U may settle in several states, and this is the lowest that a search found in this cell."]}}